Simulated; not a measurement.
{"formula": "Ba2InGaO5", "space_group": "Imma", "property": "point defect", "of": {"defect": "O vacancy", "site": ["O", "8g", 0.25, 0.0113, 0.25]}, "method": {"name": "HSE06 supercell at one k-point, with the atoms held where r²SCAN left them after a search in PBEsol, and corrected for its size", "program": "VASP 6.6.1, with our DFT code for the band gap and the permittivities, and pydefect 0.10.1 for the correction", "known_error": "Seven anion vacancies' levels were 0.5 eV from measured ones on average."}, "notes": ["Charges from +2 to 0 were calculated, in a supercell of 90 atoms whose images lie 12.2 Å apart. There, at one mean-value k-point, away from Γ, VASP relaxed nine defect structures with PBEsol, and then, with r²SCAN, the best at each charge that the defect held. A relaxation stops, often at its first step in the second functional, once it is predicted to gain under 4 meV more in the first or 8 meV in the second, and that gain is counted. One that runs out of steps may have up to 50 meV left. The size correction (after Kumagai and Oba) uses a static permittivity of 14.2 to 20.0 by axis. Of three sites it is on the one that is lowest at a charge of +2, by 0.90 and 1.59 eV in PBEsol. Its other charges were started only there, and on another site its levels may differ.", "The remaining notes are on the crystal's structure and ground state.", "The gap of an oxide of Zn, Cd, In or tetravalent Sn in r²SCAN is often half the real one."], "caution": "Some of these results are doubtful; see the notes after them.", "structure": {"cell": {"a": 5.939, "b": 15.535, "c": 6.136}, "sites": [["Ba", "8h", 0, 0.1191, 0.5057], ["In", "4a", 0, 0, 0], ["Ga", "4e", 0, 0.25, 0.0651], ["O", "4c", 0.25, 0.25, 0.25], ["O", "8g", 0.25, 0.0113, 0.25], ["O", "8h", 0, 0.1459, 0.9296]], "relaxed_in": "r²SCAN", "starting_structure": "a calculated one from the Materials Project"}, "values": {"host_band_gap_eV": 2.91, "stable_charges": [2, 1, 0], "further_charges_may_be_stable": true, "transition_levels": [{"charges": "+2/+1", "above_valence_band_eV": 2.01, "below_conduction_band_eV": 0.9}, {"charges": "+1/0", "above_valence_band_eV": 2.22, "below_conduction_band_eV": 0.68}]}, "ground_state": {"method": "r²SCAN", "program": "our DFT code", "energy_above_hull_meV_per_atom": 0, "magnetic_order": "none"}, "notes_on_the_results": {"notes": ["VASP then ran HSE06 on three of the defect's structures and on the perfect cell, with the atoms held. Those are the states that were stable in r²SCAN or might become so, and the hybrid hasn't tested any other charge. The valence-band top is the perfect cell's highest level, moved by r²SCAN's step from its k-point to the true top, and the gap of 2.9 eV is HSE06's by our DFT code.", "As the Fermi level rises through the gap, the defect's charge goes from +2 to +1, then 0. (+2/+1) lies 2.01 eV above the valence-band top and 0.90 eV below the conduction-band bottom. (+1/0) lies 2.22 eV above the valence-band top and 0.68 eV below the conduction-band bottom. No negative state was found to be stable in the gap.", "Counting from the valence-band top, the study from r²SCAN's energies, in the same gap, has (+2/+1) at 1.94 eV; (+1/0) at 2.20 eV.", "At a charge of +2, its 2 nearest In (at first 2.14 Å away) move about 0.15 Å outwards. At a charge of +1, with one unpaired electron and 45% of the atoms' spin on two In and two O, its 2 nearest In (at first 2.14 Å away) move about 0.05 Å outwards. At a charge of 0, its 2 nearest In (at first 2.14 Å away) move about 0.15 Å inwards.", "No run was made at a negative charge, since the search stops where PBEsol shows no level of the defect's own for more electrons, so such a state isn't ruled out.", "The charge +1 is stable by only 0.11 eV, which is within this method's error, so it may not be stable at all. HSE06 often makes so wide a gap too narrow, by a few tenths of an eV or, in the widest, by over 2 eV, so levels may lie further from one edge or both than is given, and one just inside the true gap may be missed.", "The remaining notes are on the crystal's structure and ground state.", "The crystal's relaxation began in space group Ima2 with 18 atoms in the primitive cell, and ended within 0.03 Å of the higher symmetry of space group Imma."]}, "run_times": {"this_property": ["Our DFT code, r²SCAN single point, 2 runs (18 atoms): 20 s (32 k-points) and 43 s (144 k-points) on 4 vCPUs (AMD EPYC).", "Our DFT code, HSE06 single point (18 atoms, 32 k-points): 62 s on 16 vCPUs (AMD EPYC).", "Our DFT code, r²SCAN single point with band energies (18 atoms, 64 k-points, bands at 4 k-points): 27 s on 4 vCPUs (AMD EPYC).", "Our DFT code, r²SCAN DFPT Γ-point phonons, permittivity and Born charges with their ground state (18 atoms, 64 k-points, further k-points of its own for the field's response): 2.1 min on 16 vCPUs (Intel Xeon).", "pydefect, finite-size charge corrections, 10 runs: 2 to 3 s each on 4 vCPUs, summing to 27 s.", "Its runs, timed or not, include those on the perfect crystal, and the semilocal search for the defect's structures."]}}